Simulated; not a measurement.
{"conductor": "Ta2N (anti-CdI2 type)", "space_group": "P-3m1 (164)", "shape": "a free-standing wire along [2-1-10]", "atoms_in_the_bare_cut's_repeat": "Ta2N2", "nominal_diameter_nm_at_r²SCAN's_lattice": 0.47, "series": ["The wires of Ta2N (anti-CdI2 type) along [2-1-10]"], "about": "The ballistic conductance counts the channels that are open along the current, with the atoms at rest. It's the most that this perfect periodic structure could pass, with ideal contacts, and isn't a resistivity: a real line conducts far less once it's longer than a mean free path, and roughness can scatter its surface's states most.", "method": "Plane-wave PAW DFT in VASP, in r²SCAN, PBEsol and RPBE, at 450 eV, with the datasets N and Ta_pv, about 11 Å of vacuum and no dipole correction. The structure is r²SCAN's, and in PBEsol and RPBE it's scaled evenly to that method's own bulk volume, without being relaxed again. The self-consistent run, which gives the work function, has a Gaussian smearing of 0.06 eV, and k-points that span 60 Å or more. In its fixed potential we took the bands and their slopes at 93 k-points in r²SCAN, on a mesh that is 7 times as fine near the Fermi level. Our own script then continued each level linearly across its cell of that mesh, found the chemical potential at 300 K, and averaged the number of open channels over the electrons' energies. The bulk's values are calculated likewise, along the same direction. The nominal diameter and cross-section are those of a cylinder that holds the conductor's atoms at the bulk's mean volume for an atom. The excess energy is at 0 K, over as much of the bulk crystal as its atoms make, with the rest as N2. That is a lower bound, as the conductor may form a richer compound before it can stand beside that element. 1 fΩ m² is 10⁻¹⁵ Ω m², and one quantum is 77.5 µS.", "structure_found_by": "Of the round cuts of about this diameter through the crystal, we took the one that breaks the fewest bonds for its girth and keeps near the formula, by a count of bonds and not by DFT. It keeps r²SCAN's bulk lattice along its axis, in the shortest repeat. PBEsol relaxed all its atoms, both as cut and from a shaken start with no symmetry. The shaken one ended 0.011 eV lower, and r²SCAN then relaxed that. Longer repeats and other packings weren't searched, so it needn't be the lowest form, and a real wire might reconstruct or break up. r²SCAN's relaxation has 0.1 eV of smearing, and k-points that span 80 Å or more. With those it also tried a start with parallel moments and one with mixed signs. The cell is 0.055 eV lower with moments, so it was relaxed again with them, and the other methods start from those. Each method's final run also started from larger moments, whose state is taken, with no further relaxation, if it's over 3 meV lower. r²SCAN was also searched again with its final run's settings, from parallel and mixed moments, and the lowest settled state is taken if it's over 3 meV lower, in that method alone and with no further relaxation. Another magnetic order may be lower still.", "tests": "Our sums gave free electrons' exact conductance within 1% in one, two and three dimensions, but they can miscount at a node or a small gap, usually upwards, unless the mesh there is very fine. Several metals' bulk conductances are within about 1% of those that a second code, our DFT code, gave by another method, and CoSi's and CuAl2's within 3%. A finer mesh moved most tested bulks' by at most about 1%. In six wires, of Cu, Ru, Mo, NiAl, CoSi and NbAs, a cutoff of 600 eV, 5 Å more vacuum or denser k-points in the self-consistent run moved r²SCAN's conductance by at most 1.3%, its excess energy by 0.2% and its work function by 0.09 eV (2%). Two other settings matter more. ", "lab_check": "The conductance hasn't been checked against measurements. The work functions missed our check, on 24 clean faces of ten elements, in films of 1.5 nm or more, against Derry, Kern and Worth's recommended values (as arXiv:1902.07811 quotes them). On average r²SCAN's were 0.28 eV (5.9%) off, PBEsol's 0.20 eV (4.2%) and RPBE's 0.41 eV (8.7%), mostly too low, where our mark was 5%. Their changes between faces were 38 to 43% off, against a mark of 35%, though about 89% had the right sign.", "doubts": ["Some of these results are doubtful; see the notes after them."], "results": {"r²SCAN": {"ballistic_conductance_along": {"[2-1-10]": {"in_quanta_of_2e2_over_h": 0.0465, "per_area_of_the_cross_section_per_fOhm_m2": 0.0207, "the_bulk's_per_fOhm_m2": 0.703, "over_the_bulk's": 0.0295, "quanta_with_the_chemical_potential_shifted_by_eV": {"-0.2": 2.71, "-0.1": 0.823, "+0.1": 0.492, "+0.2": 0.976}, "conductivity_over_the_bulk's_if_all_states_had_one_lifetime": 0.0091}}, "gap_eV": 0.21, "density_of_states_at_the_chemical_potential_per_eV_and_atom_of_the_conductor": 0.037, "the_bulk's_density_of_states": 0.38, "work_function_eV": 4.29, "excess_energy_eV_per_atom": 1.378, "excess_energy_per_nominal_surface_J_m2": 1.94, "moments_in_the_atoms'_spheres_muB": {"least": -0.3, "most": 0.3, "sum": 0.0}}, "PBEsol": {"lengths_scaled_by": 0.9957, "ballistic_conductance_along": {"[2-1-10]": {"in_quanta_of_2e2_over_h": 1.2, "per_area_of_the_cross_section_per_fOhm_m2": 0.537, "the_bulk's_per_fOhm_m2": 0.692, "over_the_bulk's": 0.777, "quanta_with_the_chemical_potential_shifted_by_eV": {"-0.2": 1.99, "-0.1": 1.95, "+0.1": 1.25, "+0.2": 1.95}, "percent_in_the_up_spin": 50, "conductivity_over_the_bulk's_if_all_states_had_one_lifetime": 0.312}}, "gap_eV": 0.03, "density_of_states_at_the_chemical_potential_per_eV_and_atom_of_the_conductor": 0.918, "the_bulk's_density_of_states": 0.377, "work_function_eV": 4.2, "excess_energy_eV_per_atom": 1.485, "excess_energy_per_nominal_surface_J_m2": 2.11, "moments_in_the_atoms'_spheres_muB": {"least": -0.2, "most": 0.2, "sum": 0.0}}, "RPBE": {"lengths_scaled_by": 1.009, "ballistic_conductance_along": {"[2-1-10]": {"in_quanta_of_2e2_over_h": 0.651, "per_area_of_the_cross_section_per_fOhm_m2": 0.285, "the_bulk's_per_fOhm_m2": 0.679, "over_the_bulk's": 0.42, "quanta_with_the_chemical_potential_shifted_by_eV": {"-0.2": 2.01, "-0.1": 1.87, "+0.1": 0.945, "+0.2": 1.2}, "percent_in_the_up_spin": 50, "conductivity_over_the_bulk's_if_all_states_had_one_lifetime": 0.152}}, "gap_eV": 0.07, "density_of_states_at_the_chemical_potential_per_eV_and_atom_of_the_conductor": 0.51, "the_bulk's_density_of_states": 0.4, "work_function_eV": 4.11, "excess_energy_eV_per_atom": 1.251, "excess_energy_per_nominal_surface_J_m2": 1.73, "moments_in_the_atoms'_spheres_muB": {"least": -0.26, "most": 0.26, "sum": 0.0}}, "PBEsol+SOC": {"no_result": "It's magnetic in PBEsol, and we added spin–orbit coupling only where there are no moments."}}, "agreement_on_the_conductance_per_area": {"[2-1-10]": {"range_across_methods_as_percent_of_their_mean": 184, "it_is": "below the bulk's in every method"}}, "inside_the_wire": {"about": "In r²SCAN.", "a_bond_joins_atoms_of_the_ideal_cut_within_A": 2.61, "percent_of_the_bulk's_bonds_lost": 33, "mean_change_in_a_bond's_length_percent": -7.6, "widest_distance_across_between_nuclei_A": 2.7, "percent_of_atoms_that_lost_a_bond": 50}, "structure_in_r²SCAN": {"repeat_A": [[3.0754, 0.0, 0.0]], "currents'_directions": {"[2-1-10]": [1.0, 0.0, 0.0]}, "atoms_A": [["Ta", 1.485, 2.941, 4.89], ["N", -0.116, 2.109, 5.724], ["N", 1.705, 4.765, 6.026], ["Ta", 0.104, 3.932, 6.86]], "their_moments_muB": [-0.3, 0.01, -0.01, 0.3]}, "notes_on_the_results": {"doubts": ["It has moments in r²SCAN, unlike the bulk in these runs. r²SCAN tends to overestimate a metal's moments, so they may be too large or spurious.", "In r²SCAN, PBEsol and RPBE it has a gap, so only thermal carriers conduct, and their number is very unsure, as these functionals usually underestimate gaps. The work function is then counted from within that gap."]}, "run_times": ["r²SCAN relaxation of a bulk crystal, in VASP, 2 runs (3 atoms): 51 to 266 s each on 16 vCPUs (AMD EPYC).", "r²SCAN bands of a bulk crystal, in VASP (3 atoms): 279 s on 32 vCPUs (Intel Xeon).", "PBEsol relaxation of a bulk crystal, in VASP, 2 runs (3 atoms): 14 to 103 s each on 16 vCPUs (AMD EPYC).", "PBEsol bands of a bulk crystal, in VASP (3 atoms): 78 s on 32 vCPUs (AMD EPYC).", "RPBE relaxation of a bulk crystal, in VASP, 2 runs (3 atoms): 65 to 81 s each on 16 vCPUs (AMD EPYC).", "RPBE bands of a bulk crystal, in VASP (3 atoms): 139 s on 32 vCPUs (AMD EPYC).", "PBEsol bands with spin–orbit coupling of a bulk crystal, in VASP (3 atoms): 361 s on 32 vCPUs (Intel Xeon).", "PBEsol relaxation of a wire, in VASP, 2 runs (4 atoms): 44 to 55 s each on 16 vCPUs (Intel Xeon).", "r²SCAN relaxation of a wire, in VASP, 2 runs (4 atoms): 240 to 383 s each on 16 vCPUs (AMD EPYC, Intel Xeon).", "r²SCAN single point of a wire, in VASP, 5 runs (4 atoms): 63 to 173 s each on 16 vCPUs (AMD EPYC, Intel Xeon).", "r²SCAN bands of a wire, in VASP (4 atoms): 448 s on 16 vCPUs (AMD EPYC).", "r²SCAN single point of a bulk crystal, in VASP (3 atoms): 217 s on 16 vCPUs (AMD EPYC).", "r²SCAN relaxation of a molecule, in VASP, 2 runs (2 atoms): 21 to 35 s each on 16 vCPUs (AMD EPYC).", "r²SCAN single point of a molecule, in VASP (2 atoms): 20 s on 16 vCPUs (AMD EPYC).", "PBEsol bands of a wire, in VASP (4 atoms): 240 s on 16 vCPUs (AMD EPYC).", "PBEsol single point of a wire, in VASP (4 atoms): 41 s on 16 vCPUs (AMD EPYC).", "PBEsol single point of a bulk crystal, in VASP (3 atoms): 161 s on 16 vCPUs (AMD EPYC).", "PBEsol relaxation of a molecule, in VASP, 2 runs (2 atoms): 8 to 25 s each on 16 vCPUs (AMD EPYC, Intel Xeon).", "PBEsol single point of a molecule, in VASP (2 atoms): 11 s on 16 vCPUs (AMD EPYC).", "RPBE bands of a wire, in VASP (4 atoms): 170 s on 16 vCPUs (AMD EPYC).", "RPBE single point of a wire, in VASP (4 atoms): 28 s on 16 vCPUs (AMD EPYC).", "RPBE single point of a bulk crystal, in VASP (3 atoms): 141 s on 16 vCPUs (AMD EPYC).", "RPBE relaxation of a molecule, in VASP, 2 runs (2 atoms): 7 to 18 s each on 16 vCPUs (AMD EPYC, Intel Xeon).", "RPBE single point of a molecule, in VASP (2 atoms): 19 s on 16 vCPUs (AMD EPYC)."]}